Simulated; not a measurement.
{"formula": "Hf5Si4", "space_group": "P4_12_12", "property": "surface energy and work function", "of": {"face": "(1 1 0)", "termination": "half a plane of Hf, with 2 Si at 0.29 Å beneath it as cut"}, "method": {"name": "r²SCAN on a slab", "program": "dft", "known_error": "In our r²SCAN tests, work functions were 0.2 eV too low on average and up to 0.7 (37 faces of 16 crystals), and five elements' mean surface energies within 21% of measurement; compounds' are untested."}, "notes": ["The surface stress is rough: in our test on one face of a metal, it went from 0.8 to 1.9 N/m with the mesh and the thickness.", "The cut leaves half of one plane on each side, and a face that ends in a whole plane can have very different values.", "The cut breaks 26.6 Hf–Hf (3.02 to 3.69 Å) and 23.5 Hf–Si (2.60 to 3.02 Å) bonds per nm², for the two new faces together.", "The slab is bare and stoichiometric. A learned potential (PET-OMat) chose its cut and starting positions, from which r²SCAN relaxed it. A reconstruction may have been missed, and no other thickness was tried.", "The values leave out spin–orbit coupling."], "caution": "The crystal's structure or ground state is in some doubt; see the notes after the results.", "structure": {"cell": {"a": 7.036, "c": 12.838}, "sites": [["Hf", "4a", 0.1745, 0.1745, 0], ["Hf", "8b", 0.0007, 0.8533, 0.1235], ["Hf", "8b", 0.002, 0.6524, 0.7165], ["Si", "8b", 0.0484, 0.3016, 0.8132], ["Si", "8b", 0.1464, 0.7958, 0.9271]], "relaxed_in": "r²SCAN", "starting_structure": "a calculated one from the Materials Project", "slab": {"atoms": 108, "thickness_A": 14.9, "surface_cell": {"a": 9.95, "b": 12.84, "gamma": 90.0}}}, "values": {"surface_energy_J_per_m2": 2.09, "work_function_eV": 3.55, "tensile_surface_stress_averaged_over_directions_N_per_m": 1.8, "outer_atoms_move_out_from_slab_middle_A": {"Hf": -0.17}}, "ground_state": {"method": "r²SCAN", "program": "dft", "energy_above_hull_meV_per_atom": 6, "magnetic_order": "none"}, "notes_on_the_results": {"notes": ["Another cut of this face gives 1.97 J/m².", "The remaining notes are on the crystal's structure and ground state.", "Learned potentials relaxed some other structures of this formula and put them higher, and DFT didn't calculate them, so one may still be lower."]}, "run_times": {"this_property": ["The learned potential PET-OMat, first guess at the structure, which DFT may not use (36 atoms): 8 s on 4 vCPUs (Intel Xeon).", "The learned potential PET-OMat, screening and relaxations of candidate slabs, 3 runs (at most 112 atoms): from 48 s (1 face) to 3.4 min (8 faces) on 16 vCPUs, summing to 5.4 min.", "r²SCAN relaxation in a fixed cell, 2 runs (108 atoms, 12 k-points, cell with vacuum, 5 steps): 2.8 to 6.3 min each on 16 vCPUs (AMD EPYC).", "r²SCAN single point, 4 runs: from 95 s (36 atoms, 384 k-points) to 9.8 min (108 atoms, 30 k-points, cell with vacuum) on 16 vCPUs (AMD EPYC), summing to 22 min.", "r²SCAN single point (36 atoms, 400 k-points): 8 s on one H100 GPU.", "r²SCAN relaxation in a fixed cell, 3 runs (cell with vacuum): from 2.6 min (36 atoms, 36 k-points, 5 steps) to 3.6 min (72 atoms, 18 k-points, 5 steps) on 16 vCPUs, summing to 8.9 min.", "r²SCAN single point, 4 runs: from 2.1 min (36 atoms, 64 k-points, cell with vacuum) to 10 min (72 atoms, 32 k-points, cell with vacuum) on 16 vCPUs, summing to 22 min.", "Together these used 18 vCPU-hours and 8 s of an H100.", "These runs were for 5 cuts of its faces together."]}}